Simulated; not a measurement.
{"material": "amorphous Y₀.₆Ti₀.₄O₁.₇ on monolayer MoS₂", "family": "amorphous insulators on monolayer channels", "design": {"channel": "MoS2", "host": "Y", "guest": "Ti", "share": 0.4, "nitrogen": 0}, "what": "one cell of amorphous Y₀.₆Ti₀.₄O₁.₇", "formula": "Ti15Y22O63", "method": "Quenched from the melt with the learned potential PET-MAD, which also gave the vibrations, and relaxed with its cell in r²SCAN (our DFT code). The gap with vibrations is from one snapshot, so its difference from the gap at rest is noisy. A gap is at Γ. It passes over one filled level for every 20 anions, and up to as many empty ones that are spread over fewer than ten atoms. The optical permittivity is from r²SCAN in VASP.", "check_against_measurements": {"summary": "This method failed its check, against 20 barriers for holes by photoemission on MoS₂ and WS₂ of one or more layers. A change of insulator was 1.31 eV off (root mean square), where 0.5 was allowed and predicting no change gives 1.28. The values were 1.0 eV off, and the worst, one each of TiO₂ and ZnO, 2.5 eV. Three changes of channel on silica were 0.95 eV off, against 0.57. Six conduction edges by internal photoemission were from 0.4 eV too low to 1.4 eV too high. These figures are from before hydrogen was tethered to the anions in the melt. The channel's gap, which the barrier for electrons subtracts, is unchecked, as are the density, the permittivity and the bonds.", "properties": {}}, "caveats": ["By our own rule, a cell is partly crystallised if its cations' strongest Bragg peak is over half a perfect crystal's. Glassy ones have 0.15 to 0.4 of it, and some lie between.", "The hybrid's gaps of these glasses can miss those of real films by about 2 eV either way. Silica's is 9.9 eV against a measured 8.9 (Afanas'ev and Stesmans, 2000)."], "quench_ps": 13.8, "partly_crystallised": true, "density_g_cm3": 4.528, "optical_permittivity_zz": 4.225, "gap_ev": {"r2scan": 3.734, "hse06": 4.952, "dielectric_dependent_pbe0": 5.524, "dielectric_dependent_pbe0_with_vibrations": 5.119}, "cations": {"Ti": {"anions_around": 5.133, "median_bond_angstrom": 1.887}, "Y": {"anions_around": 7.045, "median_bond_angstrom": 2.327}}, "largest_force_left_ev_angstrom": 0.331, "structure_from_learned_potential": {"lattice_angstrom": [[11.185, 0.0, 0.0], [0.0, 11.185, 0.0], [0.0, 0.0, 11.185]], "sites_fractional": [["O", 0.1041, 0.7499, 0.3907], ["Ti", 0.1115, 0.6561, 0.26], ["Y", 0.9237, 0.6901, 0.0556], ["Ti", 0.5101, 0.0034, 0.8564], ["O", 0.4437, 0.3761, 0.8763], ["O", 0.4833, 0.1095, 0.9841], ["O", 0.7618, 0.6771, 0.845], ["Ti", 0.3327, 0.6849, 0.5356], ["Ti", 0.9271, 0.9892, 0.6428], ["Y", 0.6507, 0.3625, 0.8242], ["O", 0.2491, 0.8194, 0.6054], ["O", 0.8357, 0.288, 0.4965], ["Ti", 0.4756, 0.4691, 0.0125], ["Y", 0.305, 0.7646, 0.9811], ["O", 0.2536, 0.9681, 0.9986], ["O", 0.3788, 0.31, 0.4253], ["O", 0.4715, 0.6126, 0.9383], ["O", 0.2853, 0.2005, 0.1991], ["Y", 0.4223, 0.9325, 0.597], ["O", 0.8137, 0.5335, 0.4678], ["Y", 0.6433, 0.7782, 0.9876], ["Ti", 0.4543, 0.8525, 0.2643], ["O", 0.0609, 0.0102, 0.311], ["O", 0.023, 0.2153, 0.1736], ["O", 0.5819, 0.1925, 0.5284], ["Y", 0.4078, 0.5798, 0.29], ["O", 0.9403, 0.6232, 0.6451], ["Y", 0.7008, 0.2425, 0.3438], ["O", 0.604, 0.4066, 0.4218], ["Y", 0.8416, 0.0406, 0.9241], ["O", 0.0371, 0.0865, 0.5747], ["O", 0.2768, 0.4625, 0.0498], ["Y", 0.9876, 0.1828, 0.4049], ["O", 0.7808, 0.003, 0.5498], ["O", 0.9993, 0.5937, 0.8853], ["O", 0.824, 0.1028, 0.3344], ["O", 0.1579, 0.8261, 0.8572], ["Ti", 0.1242, 0.9812, 0.8983], ["O", 0.3492, 0.3447, 0.6558], ["O", 0.6371, 0.4342, 0.9999], ["O", 0.6616, 0.9717, 0.9281], ["Y", 0.1776, 0.3563, 0.2012], ["Y", 0.3256, 0.2249, 0.8133], ["O", 0.3094, 0.0384, 0.4879], ["O", 0.8959, 0.2525, 0.9368], ["O", 0.8413, 0.8609, 0.0424], ["Ti", 0.6007, 0.0651, 0.0978], ["O", 0.0235, 0.0154, 0.028], ["O", 0.5958, 0.9729, 0.6893], ["Ti", 0.8813, 0.4226, 0.5678], ["O", 0.2237, 0.5825, 0.6176], ["O", 0.8321, 0.1267, 0.7283], ["Y", 0.8871, 0.9809, 0.2019], ["O", 0.604, 0.1856, 0.7793], ["O", 0.7414, 0.6453, 0.0927], ["O", 0.12, 0.3142, 0.3804], ["O", 0.8254, 0.4236, 0.7334], ["O", 0.9539, 0.6274, 0.2539], ["O", 0.1584, 0.3657, 0.8462], ["Ti", 0.1535, 0.4906, 0.9446], ["O", 0.5788, 0.9088, 0.1535], ["O", 0.3406, 0.9606, 0.2491], ["O", 0.5688, 0.4526, 0.6619], ["O", 0.99, 0.8506, 0.5766], ["O", 0.4954, 0.4571, 0.1769], ["Y", 0.006, 0.2545, 0.7678], ["Y", 0.1488, 0.9297, 0.469], ["Y", 0.907, 0.7086, 0.448], ["Y", 0.614, 0.5973, 0.5129], ["O", 0.1318, 0.7135, 0.1087], ["Ti", 0.4984, 0.345, 0.5309], ["Y", 0.1797, 0.0503, 0.1573], ["O", 0.8049, 0.3514, 0.2037], ["Ti", 0.6733, 0.1086, 0.6538], ["O", 0.5902, 0.6421, 0.3278], ["Ti", 0.7073, 0.897, 0.4438], ["O", 0.1467, 0.1285, 0.8199], ["O", 0.9689, 0.9521, 0.7969], ["Ti", 0.9203, 0.3076, 0.0917], ["O", 0.0306, 0.4331, 0.0696], ["O", 0.8182, 0.85, 0.3344], ["Y", 0.3938, 0.5272, 0.7472], ["O", 0.2384, 0.6061, 0.8584], ["O", 0.4062, 0.5331, 0.4876], ["O", 0.761, 0.1061, 0.0966], ["O", 0.4654, 0.8538, 0.8969], ["O", 0.2108, 0.5301, 0.3085], ["O", 0.0345, 0.3756, 0.6047], ["Y", 0.3988, 0.1347, 0.3436], ["O", 0.3691, 0.7602, 0.3938], ["O", 0.46, 0.7073, 0.6317], ["O", 0.5468, 0.9279, 0.41], ["Y", 0.6856, 0.5133, 0.2078], ["Y", 0.1108, 0.7145, 0.7136], ["Ti", 0.8701, 0.583, 0.7847], ["O", 0.5631, 0.1495, 0.2346], ["O", 0.7231, 0.7637, 0.5289], ["O", 0.405, 0.7356, 0.1595], ["O", 0.3853, 0.0506, 0.7527], ["Y", 0.2218, 0.41, 0.5099]]}, "structure_after_r2scan": {"lattice_angstrom": [[10.81, 0.491, -0.088], [0.491, 11.316, 0.236], [-0.088, 0.236, 11.066]], "sites_fractional": [["O", 0.0565, 0.7659, 0.3501], ["Ti", 0.0887, 0.649, 0.2467], ["Y", 0.9017, 0.6452, 0.0305], ["Ti", 0.5164, 0.0157, 0.8453], ["O", 0.508, 0.3942, 0.8998], ["O", 0.4842, 0.1131, 0.984], ["O", 0.7715, 0.6641, 0.845], ["Ti", 0.3168, 0.6747, 0.5347], ["Ti", 0.9346, 0.0291, 0.6459], ["Y", 0.6981, 0.3231, 0.8079], ["O", 0.2078, 0.8044, 0.5809], ["O", 0.8459, 0.2577, 0.4934], ["Ti", 0.5891, 0.4996, 0.0087], ["Y", 0.3287, 0.7734, 0.9745], ["O", 0.2775, 0.9569, 0.01], ["O", 0.3637, 0.315, 0.4297], ["O", 0.5052, 0.6297, 0.9269], ["O", 0.2251, 0.1961, 0.2764], ["Y", 0.3568, 0.9124, 0.6664], ["O", 0.8138, 0.5218, 0.4629], ["Y", 0.6439, 0.7801, 0.966], ["Ti", 0.4526, 0.8343, 0.2664], ["O", 0.0617, 0.0003, 0.2641], ["O", 0.0093, 0.2306, 0.1599], ["O", 0.5721, 0.1954, 0.5104], ["Y", 0.4057, 0.5582, 0.2773], ["O", 0.9548, 0.654, 0.6315], ["Y", 0.6895, 0.2359, 0.336], ["O", 0.6004, 0.4141, 0.4099], ["Y", 0.8634, 0.0216, 0.9097], ["O", 0.0281, 0.0236, 0.5131], ["O", 0.2606, 0.4617, 0.0955], ["Y", 0.9936, 0.1634, 0.3646], ["O", 0.7661, 0.0028, 0.5501], ["O", 0.0108, 0.59, 0.8615], ["O", 0.8268, 0.0959, 0.3125], ["O", 0.2127, 0.8701, 0.809], ["Ti", 0.1775, 0.0194, 0.8808], ["O", 0.3675, 0.3546, 0.6658], ["O", 0.7418, 0.4196, 0.9701], ["O", 0.672, 0.962, 0.8906], ["Y", 0.1388, 0.367, 0.2191], ["Y", 0.3678, 0.2498, 0.8538], ["O", 0.3014, 0.0198, 0.5085], ["O", 0.8818, 0.2346, 0.9308], ["O", 0.8442, 0.8307, 0.0386], ["Ti", 0.5888, 0.0542, 0.1099], ["O", 0.044, 0.0029, 0.9944], ["O", 0.5511, 0.9788, 0.6672], ["Ti", 0.9185, 0.3847, 0.5278], ["O", 0.2201, 0.5795, 0.6317], ["O", 0.796, 0.1325, 0.726], ["Y", 0.8839, 0.9452, 0.2027], ["O", 0.564, 0.1801, 0.7688], ["O", 0.7067, 0.6178, 0.0841], ["O", 0.0366, 0.3654, 0.4022], ["O", 0.851, 0.426, 0.7176], ["O", 0.9304, 0.6032, 0.247], ["O", 0.2105, 0.4018, 0.8583], ["Ti", 0.1683, 0.5137, 0.9646], ["O", 0.5641, 0.8942, 0.1411], ["O", 0.3324, 0.9591, 0.2607], ["O", 0.583, 0.4419, 0.6586], ["O", 0.9449, 0.8967, 0.7353], ["O", 0.5447, 0.4671, 0.1614], ["Y", 0.043, 0.2842, 0.8185], ["Y", 0.1834, 0.91, 0.4065], ["Y", 0.8949, 0.694, 0.4465], ["Y", 0.6072, 0.5928, 0.5274], ["O", 0.1056, 0.6723, 0.0846], ["Ti", 0.4918, 0.3565, 0.5302], ["Y", 0.179, 0.0763, 0.1307], ["O", 0.7935, 0.3498, 0.2097], ["Ti", 0.647, 0.0998, 0.6397], ["O", 0.5715, 0.6573, 0.3362], ["Ti", 0.6877, 0.8886, 0.4667], ["O", 0.1909, 0.1815, 0.9377], ["O", 0.0425, 0.0995, 0.7599], ["Ti", 0.8875, 0.3234, 0.0706], ["O", 0.0067, 0.4361, 0.0451], ["O", 0.7939, 0.8455, 0.3477], ["Y", 0.404, 0.5261, 0.7686], ["O", 0.2497, 0.6292, 0.8766], ["O", 0.405, 0.5278, 0.4871], ["O", 0.7501, 0.0698, 0.0826], ["O", 0.4692, 0.8633, 0.8671], ["O", 0.1944, 0.5322, 0.3253], ["O", 0.0602, 0.3488, 0.6309], ["Y", 0.3946, 0.1195, 0.3786], ["O", 0.3336, 0.7481, 0.3823], ["O", 0.4435, 0.6987, 0.6382], ["O", 0.5343, 0.9163, 0.3993], ["Y", 0.7188, 0.5286, 0.2626], ["Y", 0.1058, 0.7322, 0.7358], ["Ti", 0.879, 0.5803, 0.7558], ["O", 0.5481, 0.1407, 0.2406], ["O", 0.7162, 0.748, 0.5481], ["O", 0.3942, 0.7252, 0.1602], ["O", 0.3387, 0.0682, 0.7861], ["Y", 0.213, 0.4147, 0.5288]]}, "run_times": ["r²SCAN and HSE06 on the channel in our DFT code, 2 runs (3 to 12 atoms): 8 to 30 s each on 16 vCPUs (AMD EPYC, Intel Xeon).", "melt, quench and vibrations of the glass with PET-MAD, 6 runs (100 atoms): 2,021 to 2,573 s each on 4 vCPUs (AMD EPYC).", "r²SCAN relaxation of the glass in our DFT code, 6 runs (100 atoms): 117 to 569 s each on 16 vCPUs (AMD EPYC, Intel Xeon).", "levels of the glass in our DFT code, once with HSE06 and twice with dielectric-dependent PBE0, 6 runs (100 atoms): 233 to 410 s each on 16 vCPUs (AMD EPYC, Intel Xeon).", "melt and quench of the film with PET-MAD, 16 runs (120 atoms): 960 to 2,424 s each on 4 vCPUs (AMD EPYC, Intel Xeon).", "relaxation of the sheet on the film with PET-MAD and D3, 16 runs (156 atoms): 257 to 1,316 s each on 4 vCPUs (AMD EPYC, Intel Xeon).", "r²SCAN+rVV10 relaxation of the stack in our DFT code, 15 runs (156 atoms): 80 to 132 s each on 16 vCPUs (AMD EPYC, Intel Xeon).", "r²SCAN+rVV10 relaxation of the stack in our DFT code, with no result as it stopped with an error, 2 runs: 105 to 126 s each on 16 vCPUs (AMD EPYC)."]}